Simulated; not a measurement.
{"formula": "Rh6AuIn5", "space_group": "Cmmm", "property": "orbital make-up of the electronic states", "method": {"name": "r²SCAN, with Löwdin's projections of the states", "program": "our DFT code", "known_error": "In our tests on 61 crystals, our DFT code and VASP agreed within 0.05 eV on a centre and 1 point on a share nine times in ten, but another choice of orbitals often changes a share by 10 to 60% of itself, and typically moves a centre by 0.1 eV, or by 0.3 for an early metal's d and 0.7 for a metal's p."}, "notes": ["Our DFT code projects the states on free atoms' orbitals, made orthogonal by Löwdin's method, and our own script averages over energy, so counts and shares are approximate.", "A shell's centre is the mean energy of the middle 80% of its filled states, over all its element's atoms, and its marks are the means around their 10% and 90% points. Its count includes its share of the bonds, so a formally empty shell has one too.", "Energies are from the Fermi level, and states are counted down to −12 eV, or −17 for In 5s and In 5p. A shell may have gaps between its marks, so its centre is a mean and needn't be a level. Weight in a distant band can pull a mark far out, and the centre too.", "Densities of states are of both spins, and are converged to about 5%, except beside narrow peaks and in dips. Those at the Fermi level are averaged over about 0.1 eV, so beside a steep edge they take in its tail.", "The rest of the states lies in shells that aren't named, such as most elements' outer s, or in no orbital, as between the atoms. Most metals' empty p shells aren't projected on, so their neighbours' counts and shares take in part of that weight.", "These states are calculated without spin–orbit coupling, which would split Au 5d and In 5p."], "values": {"filled_shells": {"Rh 4d": {"electrons_per_atom": 8.5, "centre_eV": -2.24, "lower_mark_eV": -4.5, "upper_mark_eV": -0.9}, "Au 5d": {"electrons_per_atom": 9.6, "centre_eV": -4.36, "lower_mark_eV": -5.5, "upper_mark_eV": -1.6}, "In 5s": {"electrons_per_atom": 1.0, "centre_eV": -6.74, "lower_mark_eV": -8.9, "upper_mark_eV": -3.6}, "In 5p": {"electrons_per_atom": 2.0, "centre_eV": -4.04, "lower_mark_eV": -7.5, "upper_mark_eV": -1.5}}, "states_at_the_fermi_level_per_eV_per_atom": 0.19, "mean_states_per_eV_per_atom_in_ranges_from_the_fermi_level": {"−1.5 to 0 eV": 0.94, "−0.3 to 0 eV": 0.3, "0 to 0.3 eV": 0.21, "0 to 1.5 eV": 0.4}, "shares_at_the_fermi_level_percent": {"Rh 4d": 64, "In 5p": 21, "Au 5d": 5, "In 5s": 2, "the rest": 7}, "states_at_the_fermi_level_per_eV_per_atom_of_its_element": {"Rh 4d": 0.25, "Au 5d": 0.12, "In 5s": 0.011, "In 5p": 0.099}}, "structure": {"cell": {"a": 4.513, "b": 13.546, "c": 6.394}, "sites": [["Rh", "4k", 0, 0, 0.2581], ["Rh", "8n", 0, 0.3304, 0.2498], ["Au", "2b", 0.5, 0, 0], ["In", "2c", 0.5, 0, 0.5], ["In", "4i", 0, 0.1613, 0], ["In", "4j", 0, 0.1669, 0.5]], "relaxed_in": "r²SCAN", "starting_structure": "a calculated one from the Alexandria database"}, "ground_state": {"method": "r²SCAN", "program": "our DFT code", "energy_above_hull_meV_per_atom": 0, "magnetic_order": "none"}, "notes_on_the_results": {"notes": ["Within 1.5 eV of the Fermi level the density of states, per eV and atom and averaged over about 0.1 eV, is highest (1.89) at −1.35 eV. It stays above half of that from −2.48 to −0.98 eV, which reaches beyond those 1.5 eV. Within 1.5 eV of the Fermi level it is lowest (0.19) at +0.05 eV."]}, "run_times": {"this_property": ["Our DFT code, r²SCAN single point with density of states (12 atoms, 384 k-points, 2,475-point k-mesh for the density of states): 60 s on 16 vCPUs (AMD EPYC)."]}}